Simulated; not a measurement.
{"formula": "Ba2CuHgO4", "space_group": "P4/mmm", "property": "barrier to an ion's migration", "of": {"ion": "O", "charge": -2, "mechanism": "vacancy", "path": "the easiest"}, "method": {"name": "r²SCAN in a supercell, on paths from nudged elastic bands in the learned potential PET-OMat", "program": "The DFT code, with UPET 0.3.1 and ASE 3.30 for the paths", "known_error": "For doubly charged ions in magnets we have compared only two barriers with measurements, and r²SCAN+U was within the measured range for Co in CoO, and 0.4 eV above it for Ni in NiO, where half of that came from a saddle that ended in a higher electronic state."}, "notes": ["The search ran in the learned potential PET-OMat, in a supercell of 128 atoms that repeats every 11.0 Å, with the crystal's lattice held. The vacancy is made by removing O²⁻, against a uniform background charge.", "The values leave out spin–orbit coupling.", "The remaining notes are on the crystal's structure and ground state.", "r²SCAN can choose the wrong magnetic order, or give one to a crystal that really has none."], "caution": "Some of these results are doubtful; see the notes after them.", "structure": {"cell": {"a": 3.888, "c": 9.632}, "sites": [["Ba", "2g", 0, 0, 0.196], ["Cu", "1c", 0.5, 0.5, 0], ["Hg", "1d", 0.5, 0.5, 0.5], ["O", "2f", 0, 0.5, 0], ["O", "2h", 0.5, 0.5, 0.2948]], "relaxed_in": "r²SCAN", "starting_structure": "a calculated one from the Materials Project"}, "values": {"barrier_eV": null}, "ground_state": {"method": "r²SCAN", "program": "dft", "energy_above_hull_meV_per_atom": 0, "magnetic_order": "antiferromagnetic"}, "notes_on_the_results": {"notes": ["No barrier is given, since with the charge of O as a simple ion, the vacancy's supercell has no gap left, so either that isn't its charge or the supercell is too small.", "As the potential relaxes it, without DFT, the vacancy is lowest at O2. It is 0.05 eV higher at O1. In r²SCAN, with the potential's correction for the cell's size, O2 is the lowest, and O1 is 0.02 eV higher.", "Energies are counted from the vacancy's lowest form, and the potential's values, with the same correction for the cell's size, are in brackets. Those values and all of the potential's other figures below come from structures that the potential relaxed and DFT didn't. The vacancy's hop calculated in r²SCAN is one from O1 to O1, of 2.75 Å along ⟨110⟩, with its saddle at 0.88 eV (1.02).", "The potential's own energies, on structures that it relaxed and DFT didn't, give 1.02 eV. Taken as they stand, DFT's give a path in the ab plane at 0.88 eV, which includes −0.10 eV for the cell's size, from structures that the potential relaxed and DFT didn't. That figure fails a check, so it may be far off, and doesn't count as a value.", "In the supercell the potential has 1.12 eV for the saddle that limits its own easiest path, and on the same structures, with no atom moved, a second potential, MACE-MPA-0, has 0.52 eV.", "The remaining notes are on the crystal's structure and ground state.", "Without a U, the gap in r²SCAN of a compound with moments on an open d shell can be several times too narrow."]}, "run_times": {"this_property": ["The learned potential PET-OMat, relaxations and nudged elastic bands for a vacancy's hops, then single points of the smaller cell in MACE-MPA-0 (127 atoms, at least 7 paths, minima and saddles relaxed again with 255 atoms): 19 min on 16 vCPUs (Intel Xeon).", "The learned potential PET-OMat, finite-difference Hessian to precondition DFT's steps, 3 runs (127 atoms): 2.2 min each on 4 vCPUs (AMD EPYC), summing to 6.7 min.", "r²SCAN single point, 7 runs (127 atoms, 4 k-points, spin-polarised, charged cell): 65 s to 1.7 min each on 16 vCPUs (AMD EPYC), summing to 9.7 min.", "Together these used 8.0 vCPU-hours."]}}